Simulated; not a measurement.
{"formula": "HfPt2Zn2", "space_group": "Fddd", "property": "orbital make-up of the electronic states", "method": {"name": "r²SCAN, with Löwdin's projections of the states", "program": "our DFT code", "known_error": "In our tests on 61 crystals, our DFT code and VASP agreed within 0.05 eV on a centre and 1 point on a share nine times in ten, but another choice of orbitals often changes a share by 10 to 60% of itself, and typically moves a centre by 0.1 eV, or by 0.3 for an early metal's d and 0.7 for a metal's p."}, "notes": ["Our DFT code projects the states on free atoms' orbitals, made orthogonal by Löwdin's method, and our own script averages over energy, so counts and shares are approximate.", "A shell's centre is the mean energy of the middle 80% of its filled states, over all its element's atoms, and its marks are the means around their 10% and 90% points. Its count includes its share of the bonds, so a formally empty shell has one too.", "In our tests against measurement (in arXiv:1505.05245 and arXiv:2007.11150), r²SCAN put the d states of Zn and Cd 1.6 to 3.2 eV too high.", "Energies are from the Fermi level, and states are counted down to −12 eV, or −17 for Hf 5d and Zn 3d. A shell may have gaps between its marks, so its centre is a mean and needn't be a level. Weight in a distant band can pull a mark far out, and the centre too.", "Densities of states are of both spins, and are converged to about 5%, except beside narrow peaks and in dips. Those at the Fermi level are averaged over about 0.1 eV, so beside a steep edge they take in its tail.", "These states are calculated without spin–orbit coupling, which would split Hf 5d and Pt 5d."], "caution": "Some of these results are doubtful; see the notes after them.", "structure": {"origin_choice": 2, "cell": {"a": 4.871, "b": 8.951, "c": 15.053}, "sites": [["Hf", "8a", 0.125, 0.125, 0.125], ["Pt", "16g", 0.125, 0.125, 0.3093], ["Zn", "16g", 0.125, 0.125, 0.4944]], "relaxed_in": "r²SCAN", "starting_structure": "a calculated one from the Alexandria database"}, "values": {"filled_shells": {"Hf 5d": {"electrons_per_atom": 3.2, "centre_eV": -3.43, "lower_mark_eV": -6.8, "upper_mark_eV": -0.7}, "Pt 5d": {"electrons_per_atom": 9.1, "centre_eV": -4.02, "lower_mark_eV": -6.1, "upper_mark_eV": -2.5}, "Zn 3d": {"electrons_per_atom": 10.0, "centre_eV": -7.73, "lower_mark_eV": -8.2, "upper_mark_eV": -6.9}}, "states_at_the_fermi_level_per_eV_per_atom": 0.16, "mean_states_per_eV_per_atom_in_ranges_from_the_fermi_level": {"−1.5 to 0 eV": 0.31, "−0.3 to 0 eV": 0.17, "0 to 0.3 eV": 0.18, "0 to 1.5 eV": 0.41}, "shares_at_the_fermi_level_percent": {"Hf 5d": 29, "Pt 5d": 19, "Zn 3d": 1, "the rest": 51}, "states_at_the_fermi_level_per_eV_per_atom_of_its_element": {"Hf 5d": 0.23, "Pt 5d": 0.074, "Zn 3d": 0.004}}, "ground_state": {"method": "r²SCAN", "program": "our DFT code", "energy_above_hull_meV_per_atom": 62, "magnetic_order": "none"}, "notes_on_the_results": {"notes": ["Within 1.5 eV of the Fermi level the density of states, per eV and atom and averaged over about 0.1 eV, is highest (0.75) at +1.40 eV. Within 1.5 eV of the Fermi level it is lowest (0.15) at −0.05 eV.", "The rest of the states lies in shells that aren't named, such as most elements' outer s, or in no orbital, as between the atoms. At the Fermi level it is so large that the named shells are a poor description. Most metals' empty p shells aren't projected on, so their neighbours' counts and shares take in part of that weight."]}, "run_times": {"this_property": ["Our DFT code, r²SCAN single point with density of states (10 atoms, 9×9×9 k-mesh, 16×16×16 k-mesh for the density of states): 91 s on 16 vCPUs (Intel Xeon)."]}}